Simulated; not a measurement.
{"film": "amorphous In–Ga–Zn oxide (In:Ga:Zn = 5:1:6)", "defect": "one added H", "method": "Plane-wave PAW DFT in VASP 6.6.1, with the potentials In_d, Ga_d_GW, Zn, O and H, at 450 eV, in a periodic amorphous cell of about 72 metal atoms, made self-consistent at the one k-point (¼, ¼, ¼). Each run begins with a rough one in PBEsol, which in a charged cell gives a BRMIX warning, as it starts from neutral atoms. Every run is a single point at a structure that r²SCAN relaxed in our DFT code, in a cell that a learned potential had quenched. A defect's structure is a minimum from a search about one site. It needn't be the lowest there, nor its charge the stable one. The cell has one defect for about 100 O, and a uniform background cancels any charge. Its O are matched to the perfect film's by the least movement, which also names any vacant site, and a distance from the defect is from the nearest of that site and its H. The O K edge is the absorption of X-rays by one O's 1s electron, in the dipole approximation, as the mean of three polarisations. The cell is made self-consistent, without spin, with a whole 1s electron or half of one taken from that O and from the cell, in the meta-GGA r²SCAN or LAK. With that density held, the empty levels are found at four special k-points. A line's energy is its level, plus the cost in total energy of the whole hole in the same functional, plus one constant for each method, which puts crystalline ZnO's highest peak at 537.6 eV, the median of seven published spectra, which span 1.1 eV. Lines are Gaussians, 1 eV wide at half height, and there are no vibrations or excitations of a second electron. Everything is for 528 to 548 eV. The edge is where the cross-section first reaches 0.25 Mb, the mean energy is weighted by it, and a peak is a maximum that stands out by 3% of the highest. An initial-state shift is the depth of r²SCAN's 1s level with no hole, less the mean in the perfect cell. For that, the levels of the half of the atoms that lie furthest from the defect are aligned with the perfect cell's. The O is the hydroxyl's, or at a vacancy the one within 4 Å whose level the vacancy changes most, up or down. It's compared with the O at the same site of the perfect film. A film's spectrum would be the mean over all its O. The initial-state shifts aren't corrected for the charged defect's periodic images or background. In, Ga and Zn count as bonded to O within 2.65, 2.35 and 2.5 Å, and to H within 2.45, 2.2 and 2.25, and H to O within 1.3.", "film's_making": "The film is modelled by 7 cubic, periodic and stoichiometric cells of 162 atoms, with no surface and no hydrogen of their own. A learned potential cooled each from a melt, at 10 K/ps from 1,900 to 700 K, at no pressure. 1 more of this film's cells was dropped for beginning to crystallise. r²SCAN relaxed the cells to zero pressure, though a cube keeps a shear stress of about 1 GPa, and aged them: it put a vacancy (neutral, and +2) or a proton at each O, or a hydride beside each metal atom, relaxed, undid that and relaxed again, and kept any form that was over 0.04 eV lower with no O–O or metal–metal bond. A wider search can still find lower ones. A sputtered or ALD film isn't made so, and its structure may differ.", "known_errors": "At three sites in r²SCAN with a whole hole, a 3×3×3 mesh in place of the four k-points changed the cross-section by 1% on average, and moved the edge and peaks by at most 0.1 eV, though a faint peak can come or go. No larger cell was tried, and no second code has repeated a spectrum.", "lab_check": "Six measured peaks of crystalline β-Ga₂O₃, In₂O₃ and Mg(OH)₂ were compared with our nearest ones. On the scale that we had fixed beforehand, from the highest peaks of ZnO and MgO, r²SCAN's with a whole hole were 1.0 eV off on average, or 30% of the peaks' spacing, which misses our bar of 15%. That matched different peaks of MgO, so after seeing the spectra we set the scale here on ZnO alone. On it the miss is 0.5 eV (15%) with a whole hole in either functional, which is no fresh test. Half a hole does as well on the oxides, but gives no separate first peak in the hydroxide. The heights weren't checked, and we found no measured spectrum of a film like these or of a defect.", "series": "O K edges: added H atoms in amorphous In–Ga–Zn oxide (In:Ga:Zn = 5:1:6)", "cell": {"name": "cell 5, site 76", "atoms_with_no_defect": "In30 Ga6 Zn36 O90", "side_Å": 12.78, "film's_density_g/cm³": 6.14}, "charge": "+1", "hydrogen_is": "a hydroxyl", "atoms_within_4_Å_of_the_defect_or_described_below,_by_their_numbers_in_this_cell,_xyz_in_Å": "H 162: 0.00 0.00 0.00; O 138: 0.82 -0.13 -0.50; O 82: -1.62 1.46 0.24; Zn 37: 1.45 1.79 -0.79; Ga 35: -1.44 1.45 -1.59; Zn 66: 2.26 -0.76 1.07; O 84: 0.64 -1.98 1.62; Zn 54: -0.46 2.05 1.77; In 14: 0.62 -2.64 -0.46; O 149: -1.65 -0.06 -2.55; O 88: -1.58 -2.51 -0.80; O 76: 1.09 2.76 0.87; O 116: 0.40 0.81 2.97; Zn 38: 0.11 -0.52 -3.10; O 153: 0.08 2.35 -2.12; Zn 48: -2.95 0.42 1.16; O 158: -2.27 -1.20 2.07; In 1: -0.53 -1.05 3.24; O 104: 2.75 -2.18 -0.36; O 122: 0.82 -2.29 -2.58; O 80: 3.32 0.92 1.00; Zn 57: -2.50 -2.75 0.93; In 27: -3.10 -1.38 -1.85; Zn 36: 2.94 -1.41 -2.24; O 106: -3.94 -0.48 -0.21", "O": "atom 138", "is": "a hydroxyl's O", "neighbours_(and_how_many_O_each_metal_has)": "Zn at 2.04 Å (4 O), Zn at 2.22 Å (5 O), In at 2.52 Å (6 O); H at 0.970 Å", "from_the_defect_Å": 0.97, "in_the_perfect_film": "Zn at 1.95 Å (4 O), Zn at 2.18 Å (5 O), Zn at 2.21 Å (5 O), In at 2.29 Å (6 O)", "moved_from_there_Å": 0.38, "initial-state_shift_in_r²SCAN_eV": 0.79, "of_which_the_change_from_the_perfect_film_eV": 1.41, "absorption_in_the_perfect_film": {"cross-section_in_Mb_at_every_0.5_eV_from_528_eV": {"r²SCAN, whole hole": "0.00 0.00 0.00 0.01 0.02 0.07 0.14 0.26 0.45 0.61 0.76 0.90 0.98 0.97 0.94 0.91 0.81 0.73 0.81 0.78 0.66 0.64 0.65 0.59 0.51 0.43 0.36 0.33 0.30 0.28 0.28 0.29 0.31 0.33 0.31 0.29 0.29 0.29 0.31 0.33 0.34", "r²SCAN, half a hole": "0.00 0.00 0.01 0.03 0.07 0.12 0.20 0.33 0.44 0.58 0.73 0.87 0.98 1.02 1.03 0.99 0.93 1.03 1.10 0.93 0.83 0.86 0.88 0.82 0.70 0.59 0.50 0.42 0.35 0.35 0.36 0.37 0.39 0.37 0.34 0.33 0.32 0.33 0.35 0.36 0.37", "LAK, whole hole": "0.00 0.00 0.00 0.01 0.03 0.07 0.15 0.28 0.46 0.62 0.78 0.92 0.97 0.93 0.91 0.88 0.78 0.70 0.76 0.74 0.63 0.62 0.63 0.57 0.49 0.41 0.34 0.32 0.30 0.27 0.28 0.29 0.31 0.32 0.30 0.28 0.28 0.28 0.31 0.33 0.33"}, "peaks_in_eV_(and_Mb)": {"r²SCAN, whole hole": "534.2 (0.98), 537.2 (0.82), 544.5 (0.33)", "r²SCAN, half a hole": "534.9 (1.03), 536.9 (1.10), 538.9 (0.89), 544.0 (0.39)", "LAK, whole hole": "534.0 (0.97), 537.2 (0.78), 544.4 (0.32)"}, "edge_eV": {"r²SCAN, whole hole": 531.46, "r²SCAN, half a hole": 531.2, "LAK, whole hole": 531.41}, "mean_energy_eV": {"r²SCAN, whole hole": 537.94, "r²SCAN, half a hole": 538.09, "LAK, whole hole": 537.9}}, "absorption_with_the_defect": {"cross-section_in_Mb_at_every_0.5_eV_from_528_eV": {"r²SCAN, whole hole": "0.00 0.00 0.00 0.00 0.00 0.00 0.00 0.01 0.03 0.08 0.18 0.35 0.62 0.90 1.18 1.41 1.29 1.14 1.12 1.10 0.97 0.76 0.69 0.69 0.58 0.55 0.59 0.57 0.48 0.41 0.36 0.34 0.32 0.29 0.26 0.23 0.22 0.23 0.26 0.28 0.33", "r²SCAN, half a hole": "0.00 0.00 0.00 0.00 0.00 0.00 0.00 0.01 0.04 0.08 0.14 0.25 0.39 0.52 0.73 0.95 1.07 1.15 1.26 1.38 1.26 1.07 1.08 0.97 0.82 0.80 0.80 0.75 0.66 0.57 0.51 0.48 0.44 0.38 0.31 0.27 0.27 0.28 0.29 0.32 0.37", "LAK, whole hole": "0.00 0.00 0.00 0.00 0.00 0.00 0.00 0.01 0.03 0.09 0.19 0.36 0.63 0.93 1.20 1.42 1.30 1.10 1.05 1.03 0.94 0.77 0.64 0.66 0.59 0.52 0.55 0.57 0.49 0.41 0.35 0.33 0.32 0.29 0.26 0.24 0.22 0.22 0.24 0.26 0.31"}, "peaks_in_eV_(and_Mb)": {"r²SCAN, whole hole": "535.5 (1.42), 541.1 (0.59)", "r²SCAN, half a hole": "537.5 (1.38)", "LAK, whole hole": "535.6 (1.43), 541.3 (0.58)"}, "edge_eV": {"r²SCAN, whole hole": 533.24, "r²SCAN, half a hole": 533.5, "LAK, whole hole": 533.19}, "mean_energy_eV": {"r²SCAN, whole hole": 538.64, "r²SCAN, half a hole": 539.33, "LAK, whole hole": 538.59}}, "change_from_the_perfect_film_eV": {"edge": {"r²SCAN, whole hole": 1.79, "r²SCAN, half a hole": 2.3, "LAK, whole hole": 1.79}, "mean energy": {"r²SCAN, whole hole": 0.7, "r²SCAN, half a hole": 1.24, "LAK, whole hole": 0.69}}, "run_times": ["r²SCAN ground state, with core levels and field gradients, in VASP, 2 runs (162 to 163 atoms): 434 to 504 s each on 16 vCPUs (Intel Xeon).", "r²SCAN single point with a core hole, and its absorption at that density, in VASP, 2 runs (162 to 163 atoms): 1,869 to 1,929 s each on 16 vCPUs (Intel Xeon).", "r²SCAN single point with half a core hole, and its absorption at that density, in VASP, 2 runs (162 to 163 atoms): 1,956 to 2,912 s each on 16 vCPUs (Intel Xeon).", "LAK single point with a core hole, and its absorption at that density, in VASP, 2 runs (162 to 163 atoms): 1,427 to 2,323 s each on 16 vCPUs (AMD EPYC, Intel Xeon).", "LAK ground state, with core levels and field gradients, in VASP, 2 runs (162 to 163 atoms): 496 to 728 s each on 16 vCPUs (AMD EPYC)."]}